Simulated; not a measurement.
{"formula": "CaCoP4O12", "space_group": "C2/c", "property": "lattice thermal conductivity", "of": {"temperature_K": 600}, "method": {"name": "the phonons' Boltzmann equation with three-phonon, four-phonon and isotope scattering but none by spins, and wave-like tunnelling between branches, on forces from r²SCAN+U", "program": "The DFT code, phono3py 4.13 and FourPhonon 1.3, with our own scripts for the force constants", "known_error": "In our tests near 300 K, some in PBEsol, crystals that were too anharmonic for this method or had imaginary modes came out at 0.3 to 4 times the measured value."}, "notes": ["The crystal is taken as perfectly ordered, and any mixing of its elements on one kind of site, as in a solid solution, would usually lower the conductivity, and greatly if their masses differ widely.", "The forces are those of the antiferromagnetic state that was calculated, at 0 K. Heat that the spins carry is left out, and so is their scattering of phonons. That scattering would lower the lattice's part, above all where the spins are disordered. In our test at 300 K, MnF₂, MnO and MnTe, and NiO and Fe₂O₃ with a U, came out at 0.7 to 1.4 times their measured conductivities, but Cr₂O₃ at 3.4 times.", "An element's sites are numbered in the order in which the structure lists them.", "Wavevectors q are in the reciprocal axes of the conventional cell.", "The remaining notes are on the crystal's structure and ground state.", "In our tests on oxides, the gap in r²SCAN with a U missed measured ones by 0.5 eV on average, and was about as often too wide as too narrow.", "r²SCAN+U can choose the wrong magnetic order, or give one to a crystal that really has none."], "caution": "Some of these results are doubtful; see the notes after them.", "structure": {"cell": {"a": 12.231, "b": 8.715, "c": 9.918, "beta": 118.65}, "sites": [["Ca", "4e", 0, 0.5499, 0.25], ["Co", "4c", 0.25, 0.25, 0], ["P", "8f", 0.0029, 0.2206, 0.471], ["P", "8f", 0.1916, 0.0025, 0.6965], ["O", "8f", 0.0392, 0.3607, 0.4199], ["O", "8f", 0.0558, 0.2376, 0.9264], ["O", "8f", 0.0868, 0.1191, 0.1761], ["O", "8f", 0.1228, 0.1128, 0.5512], ["O", "8f", 0.2111, 0.4193, 0.8274], ["O", "8f", 0.233, 0.0855, 0.8424]], "relaxed_in": "r²SCAN+U (U = 2.3 eV on Co)", "starting_structure": "a calculated one from the Materials Project"}, "values": {"conductivity_W_per_m_K": null}, "ground_state": {"method": "r²SCAN+U", "program": "dft", "energy_above_hull_meV_per_atom": 0, "magnetic_order": "antiferromagnetic"}, "notes_on_the_results": {"notes": ["The conductivity isn't settled, since the calculation gives its phonons a mean width of 9.1% of their frequencies, which is too wide for the method, whose limit is 8%. That width may be the method's error, since the crystal has stiff bonds, with phonons up to 1356 cm⁻¹, and where such bonds swing, as in a molecular ion, this method can overstate four-phonon scattering. Without four-phonon scattering, whose calculated rates are unsure once they are so high, the mean width would be 3.6%. The fitted force constants give no imaginary phonon.", "The solution itself came to 1.10 W/(m K), as a mean over directions. That and the figures below may be far off, and count as no values. In our tests, crystals that were too anharmonic mostly came out at 0.4 to 0.9 times their measured conductivities, but CuI at 4 times. The force constants were fitted to the forces in 70 randomly displaced supercells, with Born charges found by perturbation theory with PBEsol+U, on the crystal as relaxed in that, with a U of 3.32 eV on Co.", "By direction, the solution came to 1.00 W/(m K) along a, 1.19 along b and 1.01 along c, and its principal values are 0.95, 1.17 and 1.19. The lowest lies 30° from a.", "The heat capacity is 2.73 MJ/(m³ K). In displacements as large as classical thermal motion's, the cubic forces are 18% of the harmonic ones. The strongest bonds set that figure, which says little of a loosely held atom. Over all the modes, most of which carry little heat, the phonons' widths are on average 9.1% of their frequencies, and would be 3.6% without four-phonon scattering. Four-phonon collisions make 43% of the scattering of those that carry the heat.", "Half of the heat is carried by phonons below 69 cm⁻¹, and nine tenths below 530, in a spectrum that reaches 1356 and whose widest gap runs from 1149 to 1256. Half is carried by free paths of over 1.3 nm, in modes that hold 1.3% of the heat capacity. Half is carried by phonons that are faster than 2.1 km/s, and half by those that live longer than 0.81 ps. These medians follow whichever modes still carry the heat, so more scattering can raise them.", "By frequency, in steps of 200 cm⁻¹ from zero, the shares of the heat are 76, 12, 5, 2, 0 and 3%, with 2% above 1200. By branch, counted from the lowest at each wavevector, the first 6 carry 29, 10, 11, 1, 0 and 1%, and the other 102 together 48%.", "These are the 8 modes with the largest shares of the heat on this mesh of 150 wavevectors, each with its number of equivalent wavevectors, its frequency, speed and lifetime, and their joint share: branch 1 at q = (0, 0, 1/5), ×2, 25 cm⁻¹, 3.9 km/s, 12 ps, 9.4%; branch 3 at q = (0, 1/5, 0), ×2, 48 cm⁻¹, 6.0 km/s, 2.3 ps, 4.7%; branch 1 at q = (1/3, 0, −1/5), ×2, 31 cm⁻¹, 3.2 km/s, 5.3 ps, 3.7%; branch 1 at q = (0, 0, 2/5), ×2, 50 cm⁻¹, 3.9 km/s, 5.1 ps, 3.1%; branch 2 at q = (0, 0, 1/5), ×2, 32 cm⁻¹, 4.1 km/s, 2.4 ps, 2.1%; branch 1 at q = (0, 1/5, 1/5), ×4, 27 cm⁻¹, 2.6 km/s, 3.2 ps, 2.1%; branch 3 at q = (0, 0, 1/5), ×2, 35 cm⁻¹, 4.2 km/s, 1.7 ps, 1.7%; branch 2 at q = (1/3, 0, −1/5), ×2, 32 cm⁻¹, 3.1 km/s, 2.5 ps, 1.6%. The modes nearest Γ also stand for the longer waves that the mesh misses, so their shares, and those of the lowest frequencies, depend on the mesh. The four-phonon rates are sampled at random, so the lifetime and share of a mode that is scattered mostly that way can be far off.", "It would be 51% higher without four-phonon scattering, the same with one isotope of each element, and the same by relaxation times, which treat every collision as resisting the flow. Tunnelling between modes gives 67% of it, or 0.74 W/(m K), which is left out of the shares of the heat above. Our own correction for the longest sound waves, which phono3py's mesh samples poorly, gives 5% of the conductivity. In grains of 100 nm, whose walls scatter every phonon, it is 1.08 W/(m K), or 98% as much. That includes 0.74 W/(m K) of tunnelling, which was calculated again with the walls' scattering added to the modes' widths. Of the heat in those grains, tunnelling aside, half is carried below 87 cm⁻¹ and nine tenths below 538, and the lowest three branches carry 46%. With tunnelling, the conductivity within such a grain is 0.98 W/(m K) along a, 1.17 along b and 0.98 along c. Tunnelling isn't calculated again for the mean values without four-phonon scattering and with one isotope of each element, but is held at 0.74 W/(m K).", "By the fitted force constants, the lowest optical mode at Γ is 68 cm⁻¹, with 82% of its kinetic energy on O (34% on O4 and 21% on O1) and 11% on Ca; and the lowest mode of the waves that double the cell, at the zone-boundary point q = (1, 0, 0), is 46 cm⁻¹, with 77% of its kinetic energy on O (31% on O4 and 21% on O3) and 10% on Co. A mode can be low because its atoms are heavy, so these shares needn't show which atom is held most loosely.", "At 600 K its phonons are strongly damped. Heat then also shifts their frequencies, which is left out, and can change the value by a third or more. The widths and the four-phonon share may be too high, and the conductivity too low, since the crystal has stiff bonds, with phonons up to 1356 cm⁻¹, and where such bonds swing, as in a molecular ion, this method can overstate four-phonon scattering.", "A separate calculation of its harmonic spectrum, by frozen waves, found no imaginary mode at its own wavevectors."]}, "run_times": {"this_property": ["Drawing of randomly displaced supercells: 5 s on 4 vCPUs (Intel Xeon).", "r²SCAN+U single point, 74 runs (spin-polarised): from 24 s (108 atoms, 2 k-points) to 7.9 min (180 atoms, 4 k-points) on 16 vCPUs (AMD EPYC), summing to 1.8 h.", "PBEsol+U single point, 3 runs (36 atoms, spin-polarised): from 12 s (18 k-points) to 36 s (84 k-points) on 16 vCPUs (AMD EPYC), summing to 63 s.", "PBEsol+U search for the lowest filling of the orbitals (36 atoms, 9 k-points, spin-polarised, light settings): 91 s on 4 vCPUs (AMD EPYC).", "PBEsol+U relaxation (36 atoms, 18 k-points, spin-polarised, 7 steps): 24 s on 16 vCPUs (AMD EPYC).", "PBEsol+U single point with band energies, 2 runs (36 atoms, 84 k-points, spin-polarised): 60 s (bands at 75 k-points) and 83 s (bands at 112 k-points) on 16 vCPUs (AMD EPYC).", "PBEsol+U DFPT permittivity and Born charges with their ground state (36 atoms, 18 k-points, further k-points of its own for the field's response, spin-polarised): 3.7 min on 16 vCPUs (AMD EPYC).", "phono3py and FourPhonon, phonon Boltzmann transport with three-phonon scattering and randomly sampled four-phonon processes, after a fit of force constants to given forces (36 atoms, 150 three-phonon q-points): 16 min on 16 vCPUs (AMD EPYC).", "Together these used 35 vCPU-hours."]}}